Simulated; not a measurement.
{"formula": "Li2NiSiO4", "space_group": "Pc", "property": "electric field gradients and quadrupole couplings", "method": {"name": "r²SCAN+U (U = 2.4 eV on Ni)", "program": "our DFT code", "known_error": "In our tests on 74 crystals, none a known magnet or with a U, 83 quadrupole couplings lay typically 10% from the measured ones, but small ones can be far off, and in four salts with nearly degenerate d orbitals Fe's Mössbauer splittings were mostly 1.6 to 3 times too large."}, "notes": ["The gradients are for atoms at rest. Vzz is the tensor's principal value of largest size. A coupling is the size of eQVzz/h, for the isotope's tabulated quadrupole moment Q (Stone, IAEA, INDC(NDS)-0833, 2021). A site's number counts its element's sites in the structure's order.", "The gradient at Ni is less sure than the known error says. In our repeats of gradients over 0.3 × 10²¹ V/m² that passed our other checks, our DFT code's and VASP's sizes differed by over a quarter at 17 of 48 sites of Ni and 12 of 44 of Ir, against 4% of all others.", "The gradients are those of the magnetic state, whose order, uneven filling of the orbitals or slight distortion can give a site a gradient or an asymmetry that the structure's symmetry forbids. Where it makes a site's atoms differ, the largest is given. An NQR line leaves out the hyperfine field of that order, which would split it.", "The remaining notes are on the crystal's structure and ground state.", "In our tests on oxides of divalent Mn or Ni, the gap in r²SCAN with a U was mostly too narrow, by up to 1.8 eV.", "r²SCAN+U can choose the wrong magnetic order, or give one to a crystal that really has none."], "caution": "Some of these results are doubtful; see the notes after them.", "values": {"sites": {"Li1": {"Vzz_1e21_V_per_m2": 0.055, "asymmetry": 0.76, "Vzz_axis": "at 69° to its shortest bond (to O)", "isotope": "7Li", "quadrupole_coupling_size_MHz": 0.053, "highest_NQR_line_MHz": 0.029}, "Li2": {"Vzz_1e21_V_per_m2": 0.038, "asymmetry": 0.71, "Vzz_axis": "at 77° to its shortest bond (to O)", "isotope": "7Li", "quadrupole_coupling_size_MHz": 0.037, "highest_NQR_line_MHz": 0.02}, "Ni": {"Vzz_1e21_V_per_m2": -5.57, "asymmetry": 0.88, "isotope": "61Ni", "quadrupole_coupling_size_MHz": 21.8, "highest_NQR_line_MHz": 12.2}, "Si": {"Vzz_1e21_V_per_m2": -0.45, "asymmetry": 0.8}, "O1": {"Vzz_1e21_V_per_m2": 5.18, "asymmetry": 0.78, "isotope": "17O", "quadrupole_coupling_size_MHz": 3.21, "highest_NQR_line_MHz": 0.88}, "O2": {"Vzz_1e21_V_per_m2": 4.7, "asymmetry": 0.97, "isotope": "17O", "quadrupole_coupling_size_MHz": 2.91, "highest_NQR_line_MHz": 0.773}, "O3": {"Vzz_1e21_V_per_m2": 5.33, "asymmetry": 0.68, "isotope": "17O", "quadrupole_coupling_size_MHz": 3.3, "highest_NQR_line_MHz": 0.921}, "O4": {"Vzz_1e21_V_per_m2": 4.81, "asymmetry": 0.66, "isotope": "17O", "quadrupole_coupling_size_MHz": 2.98, "highest_NQR_line_MHz": 0.833}}}, "structure": {"cell": {"a": 4.848, "b": 5.458, "c": 7.814, "beta": 128.07}, "sites": [["Li", "2a", 0, 0.1494, 0], ["Li", "2a", 0.2516, 0.3226, 0.7526], ["Ni", "2a", 0.7428, 0.3392, 0.2387], ["Si", "2a", 0.4898, 0.1711, 0.501], ["O", "2a", 0.1485, 0.1787, 0.497], ["O", "2a", 0.381, 0.3174, 0.2831], ["O", "2a", 0.5956, 0.1129, 0.0014], ["O", "2a", 0.8174, 0.3087, 0.7225]], "relaxed_in": "r²SCAN+U (U = 2.4 eV on Ni)", "starting_structure": "a calculated one from the Materials Project"}, "ground_state": {"method": "r²SCAN+U", "program": "our DFT code", "energy_above_hull_meV_per_atom": 45, "magnetic_order": "antiferromagnetic"}, "notes_on_the_results": {"notes": ["Where the asymmetry is near 1, Vzz's sign and axis say little.", "The remaining notes are on the crystal's structure and ground state.", "Another structure of this formula, one from the Materials Project in space group Pmn2_1, lies 10 meV per atom below the crystal.", "The electrons with a U may settle in several states, and this is the lowest that a search found in this cell."]}, "run_times": {"this_property": ["Our DFT code, r²SCAN+U single point with electric field gradients (32 atoms, 5×5×5 k-mesh, spin-polarised): 80 s on 16 vCPUs (Intel Xeon)."]}}